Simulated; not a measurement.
{"formula": "Ba2IrF8", "space_group": "C2/m", "property": "Mössbauer parameters", "of": {"nucleus": "193Ir"}, "method": {"name": "r²SCAN", "program": "dft", "known_error": "These runs use the DFT code's usual PAW data, as the ground state did."}, "notes": ["The hyperfine field rests on the calculated magnetic order, leaves out its orbital and dipolar parts, which can be as large, and isn't given as a value. It has hardly been tested at this nucleus, and may be several times off.", "Spin–orbit coupling is left out, which can move the gradients at and beside Ir. In our tests it moved some heavy elements' by next to nothing, and Bi's in Bi₂Se₃ by over half.", "The gradients are those of the magnetic state, whose order, uneven filling of the orbitals or slight distortion can give a site a gradient or an asymmetry that the structure's symmetry forbids.", "The gradient at Ir depends on how its open d shell is filled, which spin–orbit coupling, left out here, can change. In our tests on four salts of Fe with nearly degenerate d orbitals, the splittings were mostly 1.6 to 3 times too large.", "The remaining notes are on the crystal's structure and ground state.", "The magnetic orders were compared without spin–orbit coupling, which is strong on Ir, and can change which is lowest.", "r²SCAN can choose the wrong magnetic order, or give one to a crystal that really has none."], "caution": "The crystal's structure or ground state is in some doubt; see the notes after the results.", "structure": {"cell": {"a": 10.709, "b": 8.011, "c": 4.929, "beta": 109.76}, "sites": [["Ba", "4i", 0.3355, 0, 0.6393], ["Ir", "2a", 0, 0, 0], ["F", "4i", 0.1099, 0, 0.765], ["F", "4i", 0.411, 0, 0.1932], ["F", "8j", 0.1195, 0.1693, 0.2427]], "relaxed_in": "r²SCAN", "starting_structure": "a calculated one from the Alexandria database"}, "values": {"sites": {"Ir": {"isomer_shift_mm_per_s": -1.74, "quadrupole_splitting_mm_per_s": -6.35, "Vzz_1e21_V_per_m2": -38.9, "asymmetry": 0.61, "Vzz_axis": "at 87° to its shortest bond (to F)", "contact_hyperfine_field_T": null}}}, "ground_state": {"method": "r²SCAN", "program": "dft", "energy_above_hull_meV_per_atom": 49, "magnetic_order": "antiferromagnetic"}, "notes_on_the_results": {"notes": ["The parameters are for atoms at rest. Velocities are for the γ ray of 73 keV. The splitting has the sign of eQVzz, for the ground level's tabulated quadrupole moment Q of +751 mb (Stone, IAEA, INDC(NDS)-0833, 2021).", "At Ir the calculation gives a contact hyperfine field of size 41.8 T.", "By Löwdin's projections in the DFT code, Ir's d orbitals hold 6.71 electrons, and dxy + dx²−y² − (dxz + dyz)/2 − dz² is +0.31, with z along the axis of Vzz. These counts move charge from anions to cations, so they compare only between sites with like neighbours, and to about 0.03 electron. A positive imbalance makes Vzz more positive, but uneven p orbitals, which aren't counted, often outweigh it.", "The isomer shift is against Ir metal, from the density at the nucleus by a straight line that is fitted to the measured shifts of 7 sites. So few sites make the known error itself unsure, and five of them are complex ions, which we calculated in salts of our own choice.", "The remaining notes are on the crystal's structure and ground state.", "Without a U, the gap in r²SCAN of a compound with moments on an open d shell can be several times too narrow.", "We don't give the band gap with spin–orbit coupling, which is in doubt."]}, "run_times": {"this_property": ["r²SCAN single point with electric field gradients (22 atoms, 112 k-points, spin-polarised): 33 s on 16 vCPUs (Intel Xeon).", "r²SCAN single point (22 atoms, 112 k-points, spin-polarised): 49 s on 16 vCPUs (AMD EPYC).", "Together these used 22 vCPU-minutes."]}}